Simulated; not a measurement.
{"formula": "LiTbSe2", "space_group": "R-3m", "property": "point defect", "of": {"defect": "Zr on Tb's site"}, "method": {"name": "DD-RSH-CAM supercell at one k-point, with the atoms held where r²SCAN left them after a search in PBEsol, and corrected for its size", "program": "VASP 6.6.1, with our DFT code for the band gap and the permittivities, and pydefect 0.10.1 for the correction", "known_error": "Seventeen donors' levels were 0.19 eV from measured ones on average, but the six deeper than 0.1 eV were 0.4 off and the worst 1.7."}, "notes": ["Charges from +1 to −1 were calculated, in a supercell of 48 atoms whose images lie 10.7 Å apart. There, at one mean-value k-point, away from Γ, VASP relaxed eleven defect structures with PBEsol, and then, with r²SCAN, the best at each charge that the defect held. A relaxation stops, often at its first step in the second functional, once it is predicted to gain under 4 meV more in the first or 8 meV in the second, and that gain is counted. One that runs out of steps may have up to 50 meV left. The size correction (after Kumagai and Oba) uses a static permittivity of 17 to 21 by axis.", "Where Zr has a partly filled d or f shell, its levels are less sure, since its structures and spins come from semilocal functionals, and a hybrid too can misplace such a shell.", "Only the nearest neighbours are listed, so longer bonds may be left out.", "The remaining notes are on the crystal's structure and ground state.", "Tb is calculated as trivalent, with its 4f electrons held in the core, so their moment and levels are left out. Its PAW file is pslibrary's, regenerated with an added f projector that was set by agreement with VASP.", "The gap in r²SCAN is typically 20 to 30% too narrow, by our tests."], "caution": "The crystal's structure or ground state is in some doubt; see the notes after the results.", "structure": {"cell": {"a": 4.074, "c": 19.484}, "sites": [["Li", "3a", 0, 0, 0], ["Tb", "3b", 0, 0, 0.5], ["Se", "6c", 0, 0, 0.2507]], "relaxed_in": "r²SCAN", "starting_structure": "a calculated one from the Materials Project"}, "values": {"host_band_gap_eV": 2.66, "stable_charges": [1, 0], "further_charges_may_be_stable": true, "transition_levels": [{"charges": "+1/0", "above_valence_band_eV": 2.28, "below_conduction_band_eV": 0.38}]}, "ground_state": {"method": "r²SCAN", "program": "our DFT code", "energy_above_hull_meV_per_atom": 0, "magnetic_order_without_4f_moments": "none"}, "notes_on_the_results": {"notes": ["VASP then ran DD-RSH-CAM on four of the defect's structures and on the perfect cell, with the atoms held. Those are the states that were stable in r²SCAN or might become so, with any other spin that lay lowest in PBEsol but that neither of the two could hold, and the hybrid hasn't tested any other charge. The valence-band top is the perfect cell's highest level, moved by r²SCAN's step from its k-point to the true top, and the gap of 2.7 eV is DD-RSH-CAM's by our DFT code. The 4f electrons of Tb are held in the core, so any band edge, level or trapping that they would bring is left out. DD-RSH-CAM's share of exact exchange falls from 100% at short range to 16% at long range, which is the inverse of the crystal's electronic permittivity, and is half way between at 0.4 Å.", "As the Fermi level rises through the gap, the defect's charge goes from +1 to 0. (+1/0) lies 2.28 eV above the valence-band top and 0.38 eV below the conduction-band bottom. No negative state was found to be stable in the gap (but no starting structure put a second electron into the first one's distortion).", "Counting from the valence-band top, the study from r²SCAN's energies, in HSE06's gap of 2.3 eV, has (+1/0) at 1.85 eV. That puts (+1/0) 0.45 eV below HSE06's conduction-band bottom. That study's energy at a charge of 0 isn't plain r²SCAN's, whose self-interaction tends to spread a carrier. The trapped electron's energy is taken from its orbital, as calculated in the same structure without that carrier.", "At a charge of +1, it has 6 Se at 2.73 Å, where Tb had 6 Se at 2.87 Å. At a charge of 0, with one unpaired electron and 80% of the atoms' spin on one Zr, it has 6 Se at 2.75 to 2.79 Å, where Tb had 6 Se at 2.87 Å.", "With self-interaction taken out, the study in r²SCAN traps an electron 0.45 eV from the conduction-band bottom, at a charge of 0. Methods can differ by half an eV or more on such a carrier, even on one structure.", "The remaining notes are on the crystal's structure and ground state.", "Learned potentials relaxed some other structures of this formula and put them higher, and DFT didn't calculate them, so one may still be lower."]}, "run_times": {"this_property": ["Our DFT code, r²SCAN DFPT permittivity and Born charges with their ground state (4 atoms, 108 k-points, 864-point k-mesh for the field's response in a reduced basis, 1,176-point k-mesh for the sum of the electric susceptibility): 3.5 min on 4 vCPUs (AMD EPYC).", "Our DFT code, RPA@r²SCAN dielectric matrix at one q-point with its ground state (4 atoms, 4 k-points, 838 empty bands, 150 eV screening cutoff): 10 s on 4 vCPUs (Intel Xeon).", "Our DFT code, DD-RSH-CAM single point (4 atoms, 108 k-points): 12 s on 16 vCPUs (Intel Xeon).", "Our DFT code, DD-RSH-CAM's screened stand-in single point with band energies (4 atoms, 108 k-points, bands at 1 k-point): 15 s on 16 vCPUs (Intel Xeon).", "Our DFT code, r²SCAN single point (4 atoms, 108 k-points): 7 s on 4 vCPUs (AMD EPYC).", "Our DFT code, HSE06 single point with band energies (4 atoms, 108 k-points, bands at 1 k-point): 25 s on 16 vCPUs (AMD EPYC).", "Our DFT code, r²SCAN single point with band energies (4 atoms, 196 k-points, bands at 4 k-points): 8 s on 4 vCPUs (AMD EPYC).", "Our DFT code, r²SCAN DFPT Γ-point phonons, permittivity and Born charges with their ground state (4 atoms, 108 k-points, 864-point k-mesh for the field's response in a reduced basis, 1,176-point k-mesh for the sum of the electric susceptibility): 3.1 min on 4 vCPUs (Intel Xeon 6975P-C).", "Our DFT code, r²SCAN DFPT Γ-point phonons with their ground state (4 atoms, 392 k-points): 1.7 min on 4 vCPUs (Intel Xeon 6975P-C).", "pydefect, finite-size charge corrections, 17 runs: 2 to 4 s each on 4 vCPUs, summing to 41 s.", "Its runs, timed or not, include those on the perfect crystal, and the semilocal search for the defect's structures."]}}